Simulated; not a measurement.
{"formula": "La4Mg3", "space_group": "I4/mmm", "property": "orbital make-up of the electronic states", "method": {"name": "r²SCAN, with Löwdin's projections of the states", "program": "our DFT code", "known_error": "In our tests on 61 crystals, our DFT code and VASP agreed within 0.05 eV on a centre and 1 point on a share nine times in ten, but another choice of orbitals often changes a share by 10 to 60% of itself, and typically moves a centre by 0.1 eV, or by 0.3 for an early metal's d and 0.7 for a metal's p."}, "notes": ["Our DFT code projects the states on free atoms' orbitals, made orthogonal by Löwdin's method, and our own script averages over energy, so counts and shares are approximate.", "A shell's centre is the mean energy of the middle 80% of its filled states, over all its element's atoms, and its marks are the means around their 10% and 90% points. Its count includes its share of the bonds, so a formally empty shell has one too.", "Energies are from the Fermi level, and states are counted down to −12 eV, or −17 for La 5d. A shell may have gaps between its marks, so its centre is a mean and needn't be a level. Weight in a distant band can pull a mark far out, and the centre too.", "Densities of states are of both spins, and are converged to about 5%, except beside narrow peaks and in dips. Those at the Fermi level are averaged over about 0.1 eV, so beside a steep edge they take in its tail.", "The rest of the states lies in shells that aren't named, such as most elements' outer s, or in no orbital, as between the atoms. Most metals' empty p shells aren't projected on, so their neighbours' counts and shares take in part of that weight.", "The d shell of La is wide enough to take in part of the neighbours' states, so its weight in the filled states and at the Fermi level can be too high.", "The f shell of La is empty in the free atom, so its count is mixed in from other states, and its weight in the filled states and at the Fermi level depends much on the projection."], "values": {"filled_shells": {"La 5d": {"electrons_per_atom": 2.5, "centre_eV": -0.9, "lower_mark_eV": -2.3, "upper_mark_eV": -0.2}, "La 4f": {"electrons_per_atom": 0.1, "centre_eV": -0.54, "lower_mark_eV": -1.6, "upper_mark_eV": -0.1}}, "states_at_the_fermi_level_per_eV_per_atom": 0.96, "mean_states_per_eV_per_atom_in_ranges_from_the_fermi_level": {"−1.5 to 0 eV": 1.07, "−0.3 to 0 eV": 1.09, "0 to 0.3 eV": 1.03, "0 to 1.5 eV": 1.17}, "shares_at_the_fermi_level_percent": {"La 5d": 71, "La 4f": 7, "the rest": 22}, "states_at_the_fermi_level_per_eV_per_atom_of_its_element": {"La 5d": 1.18, "La 4f": 0.12}}, "structure": {"cell": {"a": 3.601, "c": 34.423}, "sites": [["La", "4e", 0, 0, 0.1528], ["La", "4e", 0, 0, 0.4301], ["Mg", "2a", 0, 0, 0], ["Mg", "4e", 0, 0, 0.2758]], "relaxed_in": "r²SCAN", "starting_structure": "a calculated one from the Alexandria database"}, "ground_state": {"method": "r²SCAN", "program": "our DFT code", "energy_above_hull_meV_per_atom": 71, "magnetic_order": "none"}, "notes_on_the_results": {"notes": ["Within 1.5 eV of the Fermi level the density of states, per eV and atom and averaged over about 0.1 eV, is highest (1.44) at −0.45 eV. Within 1.5 eV of the Fermi level it is lowest (0.52) at the lower end of that range."]}, "run_times": {"this_property": ["Our DFT code, r²SCAN single point with density of states (7 atoms, 10×10×10 k-mesh, 18×18×18 k-mesh for the density of states): 31 s on 16 vCPUs (AMD EPYC)."]}}